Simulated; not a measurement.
{"formula": "Ca11InP9", "space_group": "Iba2", "property": "relaxed structure and formation energy", "method": {"name": "r²SCAN", "program": "dft", "known_error": "On compounds other than oxides and halides in our tests, it missed measured formation enthalpies by 0.06 eV per atom and volumes by 1.6% on average. Its competing phases and elements may have used any of our builds. Put on one zero, their energies agreed within 0.13 meV per atom in nine of ten, but about one magnetic run in fifty ended in another state."}, "notes": ["A learned potential took the relaxation's first steps, and DFT finished it. No distortion of lower symmetry was looked for, except any that an order of spins or orbitals brings, so the crystal may be unstable against one.", "The hull is built from a list of measured and predicted phases of these elements, in the same method. Most of those were relaxed by a learned potential and then loosely by DFT, which in a few left the potential's cell as it was.", "A label such as Ca1 counts that element's sites, in the structure's order.", "Our list of phases has no other structure of this formula, so none was compared.", "The gap in r²SCAN is typically 20 to 30% too narrow, by our tests."], "values": {"formation_energy_eV_per_atom": -1.294, "energy_above_hull_meV_per_atom": 0, "cohesive_energy_eV_per_atom": 3.95, "band_gap_eV": 1.7, "gap_is_direct": false, "least_direct_gap_eV": 1.85, "density_g_per_cm3": 2.84, "volume_Å3_per_atom": 23.25, "magnetic_order": "none", "dimensions_of_bonding": 3, "is_polar": true, "nearest_neighbours_Å": {"P–P": 2.25, "In–P": 2.61, "Ca–P": 2.74}, "neighbours": {"Ca1": "6 P (2 at 2.79, 2 at 3.09 and 2 at 3.35 Å) and 1 In at 3.37 Å [CaP₆ octahedron, uneven bonds, angles 76 to 95°]", "Ca2": "6 P at 2.79 to 3.10 Å [CaP₆ octahedron, uneven bonds, angles 73 to 104°]", "Ca3": "6 P at 2.84 to 3.14 Å", "Ca4": "7 P at 2.74 to 3.66 Å, 1 In at 3.21 Å and 9 Ca at 3.64 to 3.87 Å [distorted CaP₇ pentagonal bipyramid]", "Ca5": "7 P at 2.78 to 3.54 Å and 5 Ca at 3.42 to 3.74 Å [distorted CaP₇ pentagonal bipyramid]", "Ca6": "6 P (5 at 2.78 to 3.07 and 1 at 3.62 Å), 4 Ca at 3.42 to 3.67 Å and 1 In at 3.51 Å [1 more P at 3.77 Å]", "In": "4 P at 2.61 Å and 3 Ca (2 at 3.21 and 1 at 3.37 Å) [InP₄ tetrahedron, angles 104 to 121°]", "P1": "8 Ca (4 at 2.78, 2 at 3.10 and 2 at 3.14 Å)", "P2": "1 P at 2.25 Å and 8 Ca at 2.91 to 3.59 Å", "P3": "1 In at 2.61 Å and 8 Ca at 2.89 to 3.66 Å", "P4": "1 In at 2.61 Å and 7 Ca (6 at 2.91 to 3.09 and 1 at 3.54 Å)", "P5": "8 Ca at 2.74 to 3.62 Å"}, "shortest_distances_of_other_pairs_Å": {"Ca–Ca": 3.39}, "lowest_mixture_of_other_formulas": [{"formula": "Ca4P3", "space_group": "Pbam", "share_of_atoms": 0.667, "formation_energy_eV_per_atom": -1.341, "structure_is_by_analogy": true}, {"formula": "Ca3InP3", "space_group": "Pnma", "share_of_atoms": 0.333, "formation_energy_eV_per_atom": -1.164, "structure_is_from": "the Materials Project"}], "energy_above_that_mixture_meV_per_atom": -11}, "structure": {"cell": {"a": 10.895, "b": 11.769, "c": 15.229}, "sites": [["Ca", "4a", 0, 0, 0], ["Ca", "8c", 0.0806, 0.2786, 0.0202], ["Ca", "8c", 0.0923, 0.2761, 0.335], ["Ca", "8c", 0.1576, 0.1881, 0.6758], ["Ca", "8c", 0.1817, 0.4483, 0.5479], ["Ca", "8c", 0.1845, 0.4487, 0.8065], ["In", "4a", 0, 0, 0.279], ["P", "4b", 0, 0.5, 0.4261], ["P", "8c", 0.0295, 0.4082, 0.1795], ["P", "8c", 0.135, 0.1224, 0.1736], ["P", "8c", 0.1451, 0.139, 0.8632], ["P", "8c", 0.1697, 0.1772, 0.4962]], "relaxed_in": "r²SCAN", "before_relaxation": {"source": "a guess, made by putting other elements into another crystal's structure, and relaxing or resizing it with learned potentials", "space_group": "Iba2", "cell": {"a": 10.895, "b": 11.781, "c": 15.194}, "sites": [["Ca", "4a", 0, 0, 0], ["Ca", "8c", 0.0802, 0.2793, 0.0191], ["Ca", "8c", 0.0913, 0.2762, 0.3336], ["Ca", "8c", 0.1582, 0.1887, 0.6747], ["Ca", "8c", 0.1827, 0.4482, 0.5463], ["Ca", "8c", 0.1856, 0.449, 0.8057], ["In", "4a", 0, 0, 0.278], ["P", "4b", 0, 0.5, 0.4247], ["P", "8c", 0.0295, 0.4081, 0.1785], ["P", "8c", 0.1342, 0.1229, 0.1721], ["P", "8c", 0.1451, 0.139, 0.8622], ["P", "8c", 0.1702, 0.1765, 0.4948]]}}, "notes_on_the_results": {"notes": ["Through its 6 to 7 P, each Ca shares faces with 5 to 10 Ca and 0 to 1 In, edges with 1 to 6 Ca and 0 to 2 In, and corners with 14 to 16 Ca and 0 to 2 In. Through its 4 P, In shares faces with 2 Ca, edges with 6 Ca, and corners with 12 Ca.", "The formation energy is relative to fcc Ca, tetragonal In and black P (measured enthalpies usually start from red P or else from white P, which lies higher).", "The relaxed crystal is itself among the listed phases, one built by analogy with a form of Ca₁₁InSb₉.", "No moments survive from a start with parallel spins.", "The band gap is indirect, from Γ to a point near k = (0, 0.52, 0). At their nearest, the two edges' k-points lie 0.28 Å⁻¹ apart. The least direct gap lies at a point near k = (0.05, 0.29, 0). Here k is in the reciprocal axes of the conventional cell."]}, "run_times": {"relaxation_and_ground_state": ["The learned potential PET-MAD, first guess at the structure, which DFT may not use (42 atoms): 13 s on 4 vCPUs (AMD EPYC).", "r²SCAN single point, 2 runs (42 atoms): 16 s (16 k-points, spin-polarised) and 17 s (48 k-points) on 16 vCPUs (AMD EPYC).", "r²SCAN relaxation (42 atoms, 16 k-points, 6 steps): 23 s on 16 vCPUs (AMD EPYC).", "r²SCAN single point with band energies, 4 runs (42 atoms, 16 k-points): from 21 s (bands at 17 k-points) to 34 s (bands at 41 k-points) on 16 vCPUs (AMD EPYC), summing to 99 s.", "Together these used 42 vCPU-minutes."]}}